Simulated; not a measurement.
{"series": "Capture at the (-1/-2) level of interstitial Rh, in several hosts", "what_changes": "the host", "about": "These values are gathered from the members' own records, and the series may have further members that aren't given here. A pair of members is compared in the methods that have both. The methods disagree on it if two put it in opposite orders, each by more than any stated margin, and it's otherwise too close to tell if one is within that margin. Signs are counted likewise. A percentage is null where the mean size is within the margin. Agreement between methods doesn't show that they're right.", "quantities": [{"quantity": "the level above the valence band, in eV", "methods_and_checks": ["DFT, in supercells of 120 to 224 sites, with the screened hybrid HSE06, r²SCAN with 1/ε∞ of exact exchange (DD-r²SCAN), the middle-range hybrid HISS and plain r²SCAN. Each has its own band edges and its own curves, along the line between the two charges' minima. A small v is a vacancy. HSE06's levels passed their lab check, missing 55 measured ones, mostly in Si, Ge and GaN, by 0.13 eV on average (10% of the gap), while HISS's and r²SCAN's failed it. HSE06's differences within a host missed by 0.14 eV, nearly their own mean size, its only three in oxides were about 0.4 eV too shallow, and no gate oxide or silicon nitride was checked."], "members": [{"member": "Rh_i in β-Si₃N₄", "note": "-2 is never the stable charge.", "HSE06": 5.56, "DD-r²SCAN": 6.22, "HISS": 6.39, "r²SCAN": 4.75}, {"member": "Rh_i in α-Al₂O₃", "note": "Its own record has further notes. The search for starts, in HSE06 or r²SCAN, met a state well under its own lowest Rh_i(-2), at this charge or another, in which the host had rearranged further or another defect had formed. That state wasn't taken as a start.", "HSE06": 7.64, "r²SCAN": 6.79}], "agreement": {"margin": 0.03, "all methods": {"on_each_member's_sign": {"agree": 2, "disagree": 0}, "on_each_pair's_order": {"agree": 1, "disagree": 0}}, "r²SCAN against HSE06": {"on_each_member's_sign": {"agree": 2, "disagree": 0}, "on_each_pair's_order": {"agree": 1, "disagree": 0}, "mean_difference": -0.83, "mean_absolute_difference_as_percent_of_the_mean_size": 12.6, "mean_absolute_difference_in_changes_between_members_as_percent_of_their_mean_size": 1.9}}}, {"quantity": "the mean of the two charges' relaxation energies, in eV", "methods_and_checks": ["DFT, in supercells of 120 to 224 sites, with the screened hybrid HSE06, r²SCAN with 1/ε∞ of exact exchange (DD-r²SCAN), the middle-range hybrid HISS and plain r²SCAN. Each has its own band edges and its own curves, along the line between the two charges' minima. A small v is a vacancy. These missed their lab check: 20 in HSE06, mostly in GaN, were too large by 0.17 eV on average (53% of their mean), as an offset and not a factor, though changes within a host were good to 28%."], "members": [{"member": "Rh_i in β-Si₃N₄", "note": "-2 is never the stable charge. HSE06's, HISS's and r²SCAN's rest on an extended curve.", "HSE06": 0.99, "DD-r²SCAN": 1.04, "HISS": 1.07, "r²SCAN": 0.94}, {"member": "Rh_i in α-Al₂O₃", "note": "Its own record has further notes. HSE06's and r²SCAN's rest on an extended curve.", "HSE06": 1.69, "r²SCAN": 1.54}], "agreement": {"margin": 0.03, "all methods": {"on_each_member's_sign": {"agree": 2, "disagree": 0}, "on_each_pair's_order": {"agree": 1, "disagree": 0}}, "r²SCAN against HSE06": {"on_each_member's_sign": {"agree": 2, "disagree": 0}, "on_each_pair's_order": {"agree": 1, "disagree": 0}, "mean_difference": -0.1, "mean_absolute_difference_as_percent_of_the_mean_size": 7.5, "mean_absolute_difference_in_changes_between_members_as_percent_of_their_mean_size": 14.3}}}, {"quantity": "the classical barrier to capturing an electron, in eV, where the level is in the gap and the curves give one under 2.5", "methods_and_checks": ["DFT, in supercells of 120 to 224 sites, with the screened hybrid HSE06, r²SCAN with 1/ε∞ of exact exchange (DD-r²SCAN), the middle-range hybrid HISS and plain r²SCAN. Each has its own band edges and its own curves, along the line between the two charges' minima. A small v is a vacancy. These missed their lab check: half of 16 in HSE06 were 0.12 to 2.3 eV where the measured activation energy is under 0.09, so a high one doesn't show that the real capture is slow."], "members": [{"member": "Rh_i in β-Si₃N₄", "note": "-2 is never the stable charge.", "DD-r²SCAN": 0.03}, {"member": "Rh_i in α-Al₂O₃", "note": "Its own record has further notes. HSE06's and r²SCAN's rest on an extended curve."}]}]}